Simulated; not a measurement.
{"formula": "TiIrZn3", "space_group": "P2_1/m", "property": "electric field gradients and quadrupole couplings", "method": {"name": "r²SCAN", "program": "dft", "known_error": "These runs use's own PAW data, which differ from the ground state's."}, "notes": ["The gradients are for atoms at rest. Vzz is the tensor's principal value of largest size. A coupling is the size of eQVzz/h, for the isotope's tabulated quadrupole moment Q (Stone, IAEA, INDC(NDS)-0833, 2021). A site's number counts its element's sites in the structure's order.", "Spin–orbit coupling is left out, which can move the gradients at and beside Ir. In our tests it moved some heavy elements' by next to nothing, and Bi's in Bi₂Se₃ by over half."], "caution": "Some of these results are doubtful; see the notes after them.", "structure": {"cell": {"a": 4.661, "b": 4.952, "c": 6.522, "beta": 96.24}, "sites": [["Ti", "2e", 0.1251, 0.25, 0.3749], ["Ir", "2e", 0.6751, 0.25, 0.5455], ["Zn", "2e", 0.9122, 0.25, 0.9244], ["Zn", "4f", 0.3751, 0.0026, 0.8079]], "relaxed_in": "r²SCAN", "starting_structure": "a calculated one from the Alexandria database"}, "values": {"sites": {"Ti": {"Vzz_1e21_V_per_m2": 6.74, "asymmetry": 0.06, "isotope": "49Ti", "quadrupole_coupling_size_MHz": 40.3, "highest_NQR_line_MHz": 8.62}, "Ir": {"Vzz_1e21_V_per_m2": 15.3, "asymmetry": 0.24, "Vzz_axis": "at 14° to its shortest bond (to Ti)", "isotope": "191Ir", "quadrupole_coupling_size_MHz": 302, "highest_NQR_line_MHz": 152}, "Zn1": {"Vzz_1e21_V_per_m2": -5.22, "asymmetry": 0.26, "isotope": "67Zn", "quadrupole_coupling_size_MHz": 15.4, "highest_NQR_line_MHz": 4.56}, "Zn2": {"Vzz_1e21_V_per_m2": 6.14, "asymmetry": 0.14, "isotope": "67Zn", "quadrupole_coupling_size_MHz": 18.1, "highest_NQR_line_MHz": 5.41}}}, "ground_state": {"method": "r²SCAN", "program": "dft", "energy_above_hull_meV_per_atom": 70, "magnetic_order": "none"}, "notes_on_the_results": {"notes": ["By Löwdin's projections in the DFT code, Ir's d orbitals hold 8.26 electrons, and dxy + dx²−y² − (dxz + dyz)/2 − dz² is +0.05, with z along the axis of Vzz. These counts move charge from anions to cations, so they compare only between sites with like neighbours, and to about 0.03 electron. A positive imbalance makes Vzz more positive, but uneven p orbitals, which aren't counted, often outweigh it.", "The gradient at Ir is less sure than the known error says.", "At Ti, Zn1 and Zn2, a coarser mesh of k-points may change the gradient by up to a quarter, or by 0.04 × 10²¹ V/m² where it is small."]}, "run_times": {"this_property": ["r²SCAN single point with electric field gradients (10 atoms, 2,772 k-points): 84 s on 16 vCPUs (Intel Xeon).", "r²SCAN single point with electric field gradients on a coarser k-mesh as a check (10 atoms, 1,260 k-points): 2.6 min on 4 vCPUs (Intel Xeon).", "r²SCAN single point (10 atoms, 616 k-points): 11 s on 16 vCPUs (AMD EPYC).", "Together these used 36 vCPU-minutes."]}}